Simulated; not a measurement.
{"formula": "Li3Ba2TaN4", "space_group": "C2/c", "property": "lattice thermal conductivity", "of": {"temperature_K": 600}, "method": {"name": "the phonons' Boltzmann equation with three-phonon, four-phonon and isotope scattering, and wave-like tunnelling between branches, on forces from r²SCAN", "program": "The DFT code, phono3py 4.13 and FourPhonon 1.3, with our own scripts for the force constants", "known_error": "In our tests near 300 K, some in PBEsol, crystals that were too anharmonic for this method or had imaginary modes came out at 0.3 to 4 times the measured value."}, "notes": ["The crystal is taken as perfectly ordered, and any mixing of its elements on one kind of site, as in a solid solution, would usually lower the conductivity, and greatly if their masses differ widely.", "An element's sites are numbered in the order in which the structure lists them.", "Wavevectors q are in the reciprocal axes of the conventional cell.", "The values leave out spin–orbit coupling.", "The remaining notes are on the crystal's structure and ground state.", "The gap in r²SCAN is typically 20 to 30% too narrow, by our tests."], "caution": "Some of these results are doubtful; see the notes after them.", "structure": {"cell": {"a": 11.253, "b": 5.655, "c": 11.063, "beta": 118.79}, "sites": [["Li", "4e", 0, 0.1142, 0.25], ["Li", "8f", 0.1788, 0.2103, 0.5451], ["Ba", "8f", 0.1514, 0.2794, 0.1107], ["Ta", "4e", 0, 0.6345, 0.25], ["N", "8f", 0.078, 0.1631, 0.6629], ["N", "8f", 0.1373, 0.4276, 0.387]], "relaxed_in": "r²SCAN", "starting_structure": "a calculated one from the Materials Project"}, "values": {"conductivity_W_per_m_K": null}, "ground_state": {"method": "r²SCAN", "program": "dft", "energy_above_hull_meV_per_atom": 0, "magnetic_order": "none"}, "notes_on_the_results": {"notes": ["The conductivity isn't settled, since at 600 K the calculated widths of its phonons are on average 51.4% of their frequencies, counting none as over 100%, and we trust this perturbation theory only up to 8%. Without four-phonon scattering, whose calculated rates are unsure once they are so high, the mean width would be 17.4%. The fitted force constants give no imaginary phonon.", "The solution itself came to 0.56 W/(m K), as a mean over directions. That and the figures below may be far off, and count as no values. In our tests, crystals that were too anharmonic mostly came out at 0.4 to 0.9 times their measured conductivities, but CuI at 4 times. The force constants were fitted to the forces in 70 randomly displaced supercells, with Born charges found by perturbation theory with r²SCAN.", "By direction, the solution came to 0.55 W/(m K) along a, 0.55 along b and 0.55 along c, and its principal values are 0.53, 0.55 and 0.59. The lowest lies 30° from c.", "The heat capacity is 2.51 MJ/(m³ K). In displacements as large as classical thermal motion's, the cubic forces are 22% of the harmonic ones. The strongest bonds set that figure, which says little of a loosely held atom. Over all the modes, most of which carry little heat, the phonons' widths are on average 51.4% of their frequencies, and would be 17.4% without four-phonon scattering. Four-phonon collisions make 47% of the scattering of those that carry the heat.", "Half of the heat is carried by phonons below 317 cm⁻¹, and nine tenths below 685, in a spectrum that reaches 841 and whose widest gap runs from 537 to 642. Half is carried by free paths of over 0.16 nm, in modes that hold 7.6% of the heat capacity. Half is carried by phonons that are faster than 1.6 km/s, and half by those that live longer than 0.10 ps. These medians follow whichever modes still carry the heat, so more scattering can raise them.", "By frequency, in steps of 100 cm⁻¹ from zero, the shares of the heat are 20, 13, 12, 28, 7, 0, 11 and 8%. By branch, counted from the lowest at each wavevector, the first 6 carry 1, 12, 2, 1, 1 and 1%, and the other 54 together 82%.", "These are the 8 modes with the largest shares of the heat on this mesh of 450 wavevectors, each with its number of equivalent wavevectors, its frequency, speed and lifetime, and their joint share: branch 2 at q = (0, 1/9, 0), ×2, 16 cm⁻¹, 2.4 km/s, 2.4 ps, 2.4%; branch 2 at q = (0, 1/9, 1/5), ×4, 27 cm⁻¹, 2.8 km/s, 0.49 ps, 1.2%; branch 2 at q = (1/5, 0, −1/5), ×2, 18 cm⁻¹, 2.6 km/s, 0.98 ps, 1.2%; branch 2 at q = (1/5, 1/9, −1/5), ×4, 26 cm⁻¹, 2.7 km/s, 0.47 ps, 1.0%; branch 2 at q = (1/5, 2/9, 0), ×4, 39 cm⁻¹, 2.5 km/s, 0.43 ps, 0.6%; branch 2 at q = (1/5, 1/9, 0), ×4, 27 cm⁻¹, 2.8 km/s, 0.21 ps, 0.5%; branch 3 at q = (0, 1/9, 0), ×2, 29 cm⁻¹, 4.2 km/s, 0.15 ps, 0.5%; branch 2 at q = (0, 0, 1/5), ×2, 18 cm⁻¹, 2.5 km/s, 0.43 ps, 0.5%. The modes nearest Γ also stand for the longer waves that the mesh misses, so their shares, and those of the lowest frequencies, depend on the mesh. The four-phonon rates are sampled at random, so the lifetime and share of a mode that is scattered mostly that way can be far off.", "It would be 36% higher without four-phonon scattering, the same with one isotope of each element, and the same by relaxation times, which treat every collision as resisting the flow. Tunnelling between modes gives 89% of it, or 0.50 W/(m K), which is left out of the shares of the heat above. In grains of 100 nm, whose walls scatter every phonon, it is 0.56 W/(m K), or 100% as much. That includes 0.50 W/(m K) of tunnelling, which was calculated again with the walls' scattering added to the modes' widths. Of the heat in those grains, tunnelling aside, half is carried below 318 cm⁻¹ and nine tenths below 685, and the lowest three branches carry 15%. Tunnelling isn't calculated again for the mean values without four-phonon scattering and with one isotope of each element, but is held at 0.50 W/(m K).", "By the fitted force constants, the lowest optical mode at Γ is 53 cm⁻¹, with 46% of its kinetic energy on N (40% on N2), 28% on Ba and 23% on Li (18% on Li1); and the lowest mode of the waves that double the cell, at the zone-boundary point q = (1, 0, 0), is 25 cm⁻¹, with 56% of its kinetic energy on Ba, 29% on N (22% on N2) and 14% on Li. Under 40 cm⁻¹ the fit can be off by tens of cm⁻¹, and can hide a weak instability. A mode can be low because its atoms are heavy, so these shares needn't show which atom is held most loosely.", "At 600 K its phonons are strongly damped. Heat then also shifts their frequencies, which is left out, and can change the value by a third or more.", "In its harmonic spectrum, by frozen waves, a mode at Γ or on the zone's boundary is too soft, beside the calculation's noise, to be sure of its frequency or that it's real."]}, "run_times": {"this_property": ["Drawing of randomly displaced supercells: 2 s on 4 vCPUs (AMD EPYC).", "r²SCAN single point, 70 runs: from 8 s (60 atoms, 2×2×2 k-mesh) to 30 s (100 atoms, 2×2×2 k-mesh) on 16 vCPUs (AMD EPYC), summing to 18 min.", "r²SCAN single point, 4 runs (2 k-points): from 13 s (60 atoms) to 17 s (80 atoms) on 4 vCPUs (AMD EPYC), summing to 59 s.", "r²SCAN DFPT permittivity and Born charges with their ground state (20 atoms, 64 k-points, further k-points of its own for the field's response): 40 s on 16 vCPUs (Intel Xeon).", "phono3py and FourPhonon, phonon Boltzmann transport with three-phonon scattering and randomly sampled four-phonon processes, after a fit of force constants to given forces (20 atoms, 450 three-phonon q-points): 12 min on 16 vCPUs (Intel Xeon).", "Together these used 8.3 vCPU-hours."]}}